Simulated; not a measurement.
{"formula": "CaCuSeF", "space_group": "P4/nmm", "property": "large polarons", "method": {"name": "r²SCAN, by Fröhlich's model and Feynman's solution of it, from the band masses, the Born charges and the vibrations at Γ", "program": "dft", "known_error": "In our tests on six simple semiconductors and halides, the electrons' coupling lay within 20% of the value that follows from measurements in five (listed by Devreese, arXiv:cond-mat/0004497) and was half of it in CuCl (whose measured phonon we took from memory), and holes, edges of d or f bands and compounds of Pb, Bi or Po weren't tested."}, "notes": ["Spin–orbit coupling is left out. Where an edge is made of the levels of Se, other than s levels, it can change that carrier's mass severalfold, and the other values change with the mass.", "Masses are in electron masses, at the polar phonons' energy from each band edge, and α is the Fröhlich coupling. The model leaves out short-range forces, which can trap a carrier whatever its α.", "The remaining notes are on the crystal's structure and ground state.", "r²SCAN puts Cu's and Ag's filled d levels too high, so such a compound's gap is typically 0.6 to 1.1 eV too narrow, and can close."], "values": {"electron_frohlich_coupling": 1.18, "electron_polaron_binding_meV": 43, "electron_polaron_mass_m_e": 0.37, "hole_frohlich_coupling": null, "hole_polaron_binding_meV": null, "hole_polaron_mass_m_e": null, "mean_longitudinal_polar_phonon_meV": 35}, "structure": {"origin_choice": 2, "cell": {"a": 3.885, "c": 8.652}, "sites": [["Ca", "2c", 0.25, 0.25, 0.3488], ["Cu", "2a", 0.75, 0.25, 0], ["Se", "2c", 0.25, 0.25, 0.8177], ["F", "2b", 0.75, 0.25, 0.5]], "relaxed_in": "r²SCAN", "starting_structure": "a calculated one, made by putting other elements into a structure from the Materials Project or the Crystallography Open Database and relaxing it with the learned potential PET-OMat"}, "ground_state": {"method": "r²SCAN", "program": "dft", "energy_above_hull_meV_per_atom": 11, "magnetic_order": "none"}, "notes_on_the_results": {"notes": ["ε∞ is 5.61 and ε₀ is 13.8, and 1/ε∞ − 1/ε₀, as a mean over directions, is 0.107. The longitudinal polar modes that screen most lie between 20 and 51 meV.", "Electrons, at Γ: the conductivity mass is 0.30, and α uses ⟨√m⟩² = 0.30. Summed over the polar modes, α is 1.18, and with a mean phonon of 36 meV the length √(ħ/2mω) is 18.8 Å. The polaron is bound by 42.9 meV, and its mass is 0.37.", "Holes, at Γ: their bands are flat in some direction, so they have no mass, and the model doesn't apply."]}, "run_times": {"this_property": ["r²SCAN DFPT Γ-point phonons, permittivity and Born charges with their ground state (8 atoms, 100 k-points, 324-point k-mesh for the density and further k-points of its own for the field's response): 29 s on 16 vCPUs (Intel Xeon).", "r²SCAN single point with band energies (8 atoms, 72 k-points, bands at 49 k-points): 12 s on 4 vCPUs (Intel Xeon).", "Together these used 8.5 vCPU-minutes."]}}